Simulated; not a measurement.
{"formula": "PbCeTeO6", "space_group": "P-31c", "property": "refractive index and optical absorption", "method": {"name": "r²SCAN by independent particles, moved to HSE06's gap, without excitons, local fields, phonons or spin–orbit coupling", "program": "dft", "known_error": "In our tests on 54 crystals with direct gaps over 1.2 eV, it missed the refractive index measured below the gap by 3% on average, while Abbe numbers were about a quarter too high, and absorption near the edge was often only half the measured."}, "notes": ["If p, d or f levels of Pb and Te form a band edge, spin–orbit coupling mixes them, which can brighten a weak or forbidden transition, though not one that parity forbids, and can shrink the spread between polarisations. r²SCAN misplaces the f levels of Ce, so the transitions from or to them are unreliable.", "The onsets share the error of HSE06's gap. In our three tests on gaps that end in an empty f level, HSE06 without spin–orbit coupling lay 0 to 1.1 eV above the measured optical gap.", "The remaining notes are on the crystal's structure and ground state.", "The gap in r²SCAN is typically 20 to 30% too narrow, by our tests."], "caution": "Some of these results are doubtful; see the notes after them.", "structure": {"cell": {"a": 5.71, "c": 10.093}, "sites": [["Pb", "2b", 0, 0, 0], ["Ce", "2c", "1/3", "2/3", 0.25], ["Te", "2d", "2/3", "1/3", 0.25], ["O", "12i", 0.0432, 0.3941, 0.6434]], "relaxed_in": "r²SCAN", "starting_structure": "a calculated one from the Alexandria database"}, "values": {"refractive_index_at_long_wavelengths": 2.07, "electronic_permittivity": 4.28, "refractive_index_at_589_nm": 2.15, "refractive_index_at_589_nm_by_polarisation": {"across c": 2.2, "along c": 2.03}, "birefringence_at_long_wavelengths": 0.145, "birefringence_at_589_nm": 0.164, "abbe_number": 17, "onset_of_direct_absorption_at_1_per_μm_eV": 3.24, "onset_above_band_gap_eV": 0.41, "onset_of_direct_absorption_at_10_per_μm_eV": 3.69, "direct_absorption_at_589_nm_per_μm": 0, "efficiency_of_an_ideal_solar_cell_0.5_μm_thick_by_direct_absorption_percent": 2.9}, "ground_state": {"method": "r²SCAN", "program": "dft", "energy_above_hull_meV_per_atom": 100, "magnetic_order": "none"}, "notes_on_the_results": {"notes": ["Every transition is moved up by 1.33 eV, which makes the least direct gap 2.83 eV, as in HSE06. That is also its band gap.", "The transition across r²SCAN's least direct gap, at Γ, is forbidden or nearly so: its Kane energy 2|p|²/m is under 0.01 eV. No transition at that point up to 3.0 eV higher has a mean Kane energy of 1 eV.", "Direct absorption that is under 1 per μm, but can still matter in a thick piece, begins at the least direct gap of 2.83 eV.", "Some polarisation reaches 1 per μm at 3.16 eV, and at 3.28 eV all of them do, a spread of 0.12 eV. By axis, it is first reached at 3.28 eV across c and 3.16 eV along c.", "Up to 10 eV, the mean ε₂, smoothed by 0.1 eV, has peaks of 3.7 at 5.4 eV, 4.5 at 7.0 eV and 5.5 at 8.6 eV.", "Sunlight (AM1.5G) offers 2.9 mA/cm² above the band gap of 2.83 eV, of which a film 500 nm thick on a mirror, with no reflection at its front, absorbs 1.2. With only the radiative loss of a perfect absorber with that gap, a film's efficiency would be 2.9%.", "Spin–orbit coupling, which is left out, narrows the least direct gap by 0.11 eV, and may move the onsets by as much. The Abbe number would be lower, with the edge so near to blue light."]}, "run_times": {"this_property": ["HSE06 single point with band energies (18 atoms, 75 k-points, bands at 4 k-points): 2.5 min on 16 vCPUs (Intel Xeon).", "r²SCAN single point with independent-particle optics (18 atoms, 75 k-points, 161 bands, k·p interpolation between the k-points): 2.2 min on 4 vCPUs (Intel Xeon).", "r²SCAN single point with independent-particle optics (18 atoms, 75 k-points, 1 k-point for the optics, 49 empty bands): 29 s on 4 vCPUs (Intel Xeon).", "Together these used 51 vCPU-minutes."]}}